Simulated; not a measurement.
{"formula": "BaMnRuO6", "space_group": "P312", "property": "magnetocrystalline anisotropy and orbital moments", "method": {"name": "r²SCAN with spin–orbit coupling, in the projected form, by second variation, and then self-consistently, without the spins' canting", "program": "dft", "known_error": "Our tests hardly cover such a crystal, and so don't give its error. r²SCAN has no unique form for spins that can tilt. On 60 random magnets with small cells, in the DFT code but with older PAW data and coarser k-meshes, the spin–orbit part in its multicollinear form, which we trust less, differed from the projected form's by a median of 21%, and had the other sign for 6."}, "notes": ["These values belong to the calculated collinear order, which may well not be the real one, and another order would have others.", "With 4d and 5d ions we have set three insulators against measurements, whose sizes are uncertain by a factor of two or three. For SrRu₂O₆ and NaOsO₃ r²SCAN gave the measured easy axis, but a smaller size, by up to about five times, or fifteen with canting left out. For (NH₄)₂ReF₆, with rubidium standing in for its ammonium, it gave about twice the size that a powder's susceptibility suggests, and the other sign.", "The anisotropy is for 0 K, and includes the dipolar energy. We haven't tested the orbital moments against measurements.", "The remaining notes are on the crystal's structure and ground state.", "r²SCAN+U can choose the wrong magnetic order, or give one to a crystal that really has none."], "caution": "Some of these results are doubtful; see the notes after them.", "structure": {"cell": {"a": 5.099, "c": 5.702}, "sites": [["Ba", "1a", 0, 0, 0], ["Mn", "1d", "1/3", "2/3", 0.5], ["Ru", "1f", "2/3", "1/3", 0.5], ["O", "6l", 0.0029, 0.3945, 0.6874]], "relaxed_in": "r²SCAN+U (U = 1.7 eV on Mn)", "starting_structure": "a calculated one from the Alexandria database"}, "values": {"anisotropy_constant_MJ_per_m3": 0.47, "anisotropy_energy_meV_per_magnetic_atom": 0.19, "easy_axis": "[−0.16 0 1]", "hard_axis": "[1 0 0.13]", "direction_is_clear_of_the_known_error": null, "spin_magnetisation_T": 0.09, "orbital_moments_μB": {"spins along [−0.16 0 1]": {"Mn": -0.021, "Ru": -0.043}, "spins along [120]": {"Mn": -0.018, "Ru": -0.043}}}, "ground_state": {"method": "r²SCAN+U", "program": "dft", "energy_above_hull_meV_per_atom": 14, "magnetic_order": "ferrimagnetic", "kind_of_order_is_decided_in_this_method": false}, "notes_on_the_results": {"notes": ["In the calculated order, spins are opposed in all of the Mn–Ru pairs at 2.94 Å. The real crystal's pattern can be another.", "These values may be far off, even in sign, since it is an insulator whose Ru has 2 of one spin's d orbitals, and none of the other's, over 80% full.", "Spin–orbit coupling is added to the collinear state by second variation, and then self-consistently. In r²SCAN the spin moments within atomic spheres are Mn 2.38; Ru −0.94; O −0.02, −0.06 and −0.10 μB. This calculation leaves out the U, so its moments and gap differ from the ground state's. The magnetic atoms are taken to be those of Mn and Ru. Without spin–orbit coupling, and on a rough k-mesh, the gap is about 0.2 eV. With the coupling, the narrowest in the self-consistent runs is 0.16 eV.", "The easiest direction comes out as [−0.16 0 1]. Spins along [120] cost 0.190 meV per magnetic atom more, and along [1 0 0.13], the hardest, 1.662. The barrier between the first two is K = 0.47 MJ/m³, to within about 0.05 from the k-points and their smearing. In our tests on insulators semilocal functionals have missed by as much as this K, so which direction is easiest is in some doubt. The order has less symmetry than the crystal, and these directions are for one of its domains.", "In meV per magnetic atom, the energy along [120] less that along [−0.16 0 1] is made of +0.179 from spin–orbit coupling in second variation, −0.001 from making it self-consistent and +0.012 from the dipolar fields between the atoms (without a sample's shape). Half the change in each element's spin–orbit energy is Ba −0.023, Mn −0.027, Ru +0.247, O −0.022. That splits what two elements cause together equally between them, and would add up to the first part if second order were exact.", "Orbital moments are means over a site's atoms, projected on orthogonalised (Löwdin) atomic orbitals, in second variation, and positive where parallel to the atom's spin.", "The anisotropy field 2|K|/M would be 13.1 T and the hardness 8.51, but no field, magnetic hardness or energy product is given as a value where μ₀M is under 0.2 T.", "The dipolar part is summed over the spin density of the run without spin–orbit coupling. It leaves out each atom's field on itself, taking an atom to be all the points that lie nearest to it. With touching spheres as the atoms, it would be +0.014 meV per magnetic atom, in place of +0.012.", "In its projected form, r²SCAN sees the spin density only along the direction that is being tested, so a tilt of the spins away from that direction has no exchange field. Symmetry lets the spins cant when they lie along some of these directions. The projected form leaves out the energy of that canting, which can exceed the whole anisotropy, and reverse its sign. Second variation in the multicollinear form, which includes canting but can also give an ion a false anisotropy, above all one of spin ½, would make the whole energy along [120] less that along [−0.16 0 1] +0.234 meV per magnetic atom, in place of +0.190.", "The finest k-mesh has 864 points, with a smearing of 0.05 eV. The directions are compared by their free energies at that smearing. The PAW data and the cutoff, of 594 eV, are the defaults of the DFT code.", "The remaining notes are on the crystal's structure and ground state.", "The magnetic order is undecided, since the lowest states are too close to rank with confidence.", "A distortion to a lower symmetry strains the crystal by up to 1.8% and shifts atoms by up to 0.05 Å, which is averaged out in the structure that is given.", "The crystal has moments on Ru, which has no U, and in our tests on such compounds so narrow a gap in r²SCAN+U was typically a seventh of HSE06's.", "The ground state leaves out spin–orbit coupling, which is strong on Ru, and can change or remove the moments, and with them the order and any gap."]}, "run_times": {"this_property": ["r²SCAN single point (9 atoms, 108 k-points, spin-polarised): 8 s on 16 vCPUs (Intel Xeon).", "NumPy and SciPy, dipolar sum over the spin density: 2 s on 16 vCPUs (Intel Xeon).", "r²SCAN single point with force-theorem magnetic anisotropy, continued from the converged state (9 atoms, 108 k-points, 864-point k-mesh for the non-self-consistent bands, spin-polarised): 55 s on 16 vCPUs (Intel Xeon).", "r²SCAN+SOC single point, 4 runs (9 atoms, 864 k-points, non-collinear): 1.8 to 2.1 min each on 16 vCPUs (Intel Xeon), summing to 7.7 min.", "r²SCAN single point with force-theorem magnetic anisotropy (9 atoms, 108 k-points, 864-point k-mesh for the non-self-consistent bands, spin-polarised): 85 s on 16 vCPUs (Intel Xeon).", "Together these used 2.7 vCPU-hours."]}}